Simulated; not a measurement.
{"formula": "CoBO3", "space_group": "R-3c", "property": "doping limits", "method": {"name": "r²SCAN supercells of the charged native defects, at one k-point, corrected for their size, and set against HSE06's band edges", "program": "VASP 6.6.1, with our DFT code for the band edges and the permittivity, and pydefect 0.10.1 for the correction", "known_error": "Where two crystals' limits differed by 0.75 eV or more, the one with the lower value had reached the higher measured carrier density in 26 of 26 p-type pairs, mostly against three oxides, and 36 of 47 n-type ones, and in wide gaps the limits can be too hopeful by 0.7 eV or more."}, "notes": ["A limit is the Fermi level at which the first of these native defects costs nothing, and says nothing of whether a dopant dissolves or is shallow.", "The remaining notes are on the crystal's structure and ground state.", "The gap in r²SCAN is typically 20 to 30% too narrow, by our tests."], "values": {"host_band_gap_eV": 3.27, "p_type_limit_above_valence_band_eV": -0.61, "n_type_limit_below_conduction_band_eV": -0.38, "growth_for_these_limits": "the one that needs the least gas", "are_only_lower_bounds": true}, "structure": {"cell": {"a": 4.448, "c": 13.652}, "sites": [["Co", "6b", 0, 0, 0], ["B", "6a", 0, 0, 0.25], ["O", "18e", 0.3086, 0, 0.25]], "relaxed_in": "r²SCAN", "starting_structure": "a calculated one from the Open Quantum Materials Database"}, "ground_state": {"method": "r²SCAN", "program": "our DFT code", "energy_above_hull_meV_per_atom": 42, "magnetic_order": "none"}, "notes_on_the_results": {"notes": ["The limits are from vacancies of Co, B and O; the vacancy of a whole BO₃ ion; interstitial Co, B and O; the antisites O on Co, O on B, Co on O and B on O. Net charges are in brackets, with any spin. With its electrons paired, each is taken at its usual charges, or, if it has none, at growing charges of both signs, up to one that is too great for it, and beyond 4 only as far as its ions' full charges lead. Unpaired electrons are tried where one of those states has a level for them. A listed state needn't be the defect's stable one anywhere in the gap, and at a high charge may include carriers that the host traps beside it. High spins are tried on an added Co atom, but seldom on those around a defect. No molecular ion was calculated as an interstitial. The supercell has 110 atoms, and its images lie 9.5 Å apart. There, at one mean-value k-point, away from Γ, VASP relaxed 94 defect structures with PBEsol, and then, with r²SCAN, each defect's best at each charge that it held. A relaxation stops, often at its first step in the second functional, once it is predicted to gain under 4 meV more in the first or 8 meV in the second, and that gain is counted. One that runs out of steps may have up to 50 meV left. The size correction (after Kumagai and Oba) uses a static permittivity of 8.8.", "Aligned by the mean electrostatic potential, HSE06's valence-band top lies 1.38 eV below r²SCAN's, and its conduction-band bottom 0.75 eV above r²SCAN's, whose gap is 1.14 eV with the supercell's settings. HSE06 may make the gap of a non-magnetic compound of Co far too wide, as it does that of pyrite, FeS₂, by over 1 eV, and the limits then too deep. The chemical potentials are bounded by the crystal's competing phases, calculated in our DFT code with r²SCAN at 0 K, and by O₂ at 1000 K and 1 bar, with free energies from CODATA and the NIST-JANAF tables. Any lower form of its own formula is ignored. These energies put the crystal 42 meV per atom above its competing phases of other formulas, so it is taken as level with them, which narrows the chemical potentials' range or fixes them.", "p-type limit: −0.61 eV, counted from the valence-band top into the gap, and so inside the band. Only with the Fermi level there would interstitial Co (3+) cost nothing. In a gap this wide, the error in that edge leaves it open whether p-type doping is hindered. This is with chemical potentials, counted from the elements at 0 K, of −2.14 eV for Co, −5.18 eV for B and −0.78 eV for O, in equilibrium with solid B₂O₃ from the Materials Project, solid Co₂O₃ (structure by analogy) and solid Co₃O₄ from the Materials Project. By these energies the crystal can't form from O₂ at 1000 K and 1 bar (−1.10 eV for O), so the growth that needs the least of that gas is taken, whether or not it is the best. For p-type doping it is usually the worst. The limit depends on how stable solid Co₂O₃ really is, for which only a predicted structure was used.", "In that growth, with the Fermi level at the valence-band top, the formation energies, in the order in which the donors would pin it, are 1.82 eV for interstitial Co (3+), 2.06 eV for the BO₃ vacancy (3+), 2.32 eV for interstitial B (3+), 1.58 eV for the O vacancy (2+), 1.81 eV for the BO₃ vacancy (2+, spin 3/2), 2.10 eV for interstitial B (2+, spin 3/2), 2.37 eV for interstitial Co (2+, spin 3/2), 2.24 eV for the O vacancy (+, spin 5/2), 3.32 eV for the BO₃ vacancy (+, spin 1), 3.45 eV for interstitial B (+, spin 1), 4.01 eV for O on B (+, spin 1), 6.02 eV for O on Co (+, spin 2), 6.23 eV for Co on O (+, spin 2) and 9.11 eV for B on O (+). Where a defect costs more at a greater charge, by these energies it never takes that charge with the Fermi level in the gap. Interstitial Co (3+) has 6 O at 1.86 to 1.89 Å and 1 B at 2.03 Å, and one B atom has moved 0.9 Å away from it.", "n-type limit: −0.38 eV, counted from the conduction-band bottom into the gap, and so inside the band. Only with the Fermi level there would the Co vacancy (3−) cost nothing. In a gap this wide, the error in that edge leaves it open whether n-type doping is hindered. This is in the same growth. The limit depends on how stable solid Co₂O₃ really is, for which only a predicted structure was used.", "In that growth, with the Fermi level at the conduction-band bottom, the formation energies, in the order in which the acceptors would pin it, are 1.14 eV for the Co vacancy (3−), 1.79 eV for the B vacancy (3−), 1.84 eV for the Co vacancy (2−, spin 1/2), 1.89 eV for the B vacancy (−, spin 1), 4.61 eV for interstitial O (2−), 5.10 eV for O on Co (2−, spin 1/2), 4.79 eV for O on B (−), 5.75 eV for O on Co (−, spin 1), 8.54 eV for Co on O (−) and 9.69 eV for B on O (−). Around the Co vacancy (3−), its 6 nearest O (at first 1.92 Å away) move about 0.1 Å outwards.", "O on Co (3+), O on Co (2+), O on B (3+), O on B (2+), Co on O (3+), Co on O (2+), B on O (3+) and B on O (2+) are left out, since each doesn't hold that charge here, and takes electrons from the valence band or from distant atoms. The B vacancy (2−), interstitial O (−), O on Co (3−), O on B (3−), O on B (2−), Co on O (3−), Co on O (2−), B on O (3−) and B on O (2−) are left out, since each doesn't hold that charge here, and gives electrons to the conduction band or to distant atoms. Whether a defect holds a charge was tested only in PBEsol or r²SCAN, so a state that is left out might be held with the Fermi level between r²SCAN's band edge and HSE06's. Both limits lie beyond r²SCAN's own band edges, so such a state could pin the Fermi level sooner. Co on B wasn't calculated, being neutral at the ions' usual charges. But such an added ion may take another charge, so a limit may be too hopeful."]}, "run_times": {"this_property": ["Our DFT code, r²SCAN single point (10 atoms, 100 k-points): 5 s on 4 vCPUs (Intel Xeon).", "Our DFT code, HSE06 single point with band energies (10 atoms, 200 k-points, bands at 2 k-points): 50 s on 16 vCPUs (Intel Xeon).", "Our DFT code, r²SCAN single point with band energies (10 atoms, 245 k-points, bands at 4 k-points): 5 s on 4 vCPUs (Intel Xeon).", "Our DFT code, r²SCAN DFPT Γ-point phonons, permittivity and Born charges with their ground state (10 atoms, 320 k-points, further k-points of its own for the field's response): 26 s on 16 vCPUs (Intel Xeon).", "pydefect, finite-size charge corrections, 133 runs: 2 to 4 s each on 4 vCPUs, summing to 5.8 min.", "Its runs, timed or not, include those on the perfect crystal, and any on an element, but not those behind its hull of competing phases."]}}